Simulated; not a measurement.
{"formula": "C3H9Al3NO14P3", "space_group": "Cc", "property": "electric field gradients and quadrupole couplings", "method": {"name": "r²SCAN+rVV10", "program": "dft", "known_error": "In our tests on 74 crystals, 83 quadrupole couplings of various elements lay typically 10% from the measured ones, and within 25% four times in five, though small ones can be far off."}, "notes": ["The gradients are for atoms at rest. Vzz is the tensor's principal value of largest size. A coupling is the size of eQVzz/h, for the isotope's tabulated quadrupole moment Q (Stone, IAEA, INDC(NDS)-0833, 2021). A site's number counts its element's sites in the structure's order.", "Our tests had no ²H, and no ¹⁴N in a molecule. Where water or a CH₃, NH₃ or NH₄ group turns, a measured coupling is an average, and can be far smaller.", "The remaining notes are on the crystal's structure and ground state.", "The gap in r²SCAN+rVV10 is typically 20 to 30% too narrow, by our tests."], "caution": "Some of these results are doubtful; see the notes after them.", "values": {"sites": {"N": {"Vzz_1e21_V_per_m2": -6.55, "asymmetry": 0.06, "isotope": "14N", "quadrupole_coupling_size_MHz": 3.24, "highest_NQR_line_MHz": 2.48}, "H1": {"Vzz_1e21_V_per_m2": 2.69, "asymmetry": 0.07, "isotope": "2H", "quadrupole_coupling_size_MHz": 0.186, "highest_NQR_line_MHz": 0.143}, "H2": {"Vzz_1e21_V_per_m2": 2.67, "asymmetry": 0.08, "isotope": "2H", "quadrupole_coupling_size_MHz": 0.184, "highest_NQR_line_MHz": 0.142}, "H3": {"Vzz_1e21_V_per_m2": 3.08, "asymmetry": 0.12, "isotope": "2H", "quadrupole_coupling_size_MHz": 0.213, "highest_NQR_line_MHz": 0.166}, "H4": {"Vzz_1e21_V_per_m2": 2.74, "asymmetry": 0.09, "isotope": "2H", "quadrupole_coupling_size_MHz": 0.189, "highest_NQR_line_MHz": 0.146}, "H5": {"Vzz_1e21_V_per_m2": 2.56, "asymmetry": 0.08, "isotope": "2H", "quadrupole_coupling_size_MHz": 0.177, "highest_NQR_line_MHz": 0.136}, "H6": {"Vzz_1e21_V_per_m2": 2.74, "asymmetry": 0.08, "isotope": "2H", "quadrupole_coupling_size_MHz": 0.189, "highest_NQR_line_MHz": 0.145}, "H7": {"Vzz_1e21_V_per_m2": 2.78, "asymmetry": 0.06, "isotope": "2H", "quadrupole_coupling_size_MHz": 0.192, "highest_NQR_line_MHz": 0.147}, "H8": {"Vzz_1e21_V_per_m2": 2.74, "asymmetry": 0.08, "isotope": "2H", "quadrupole_coupling_size_MHz": 0.189, "highest_NQR_line_MHz": 0.146}, "H9": {"Vzz_1e21_V_per_m2": 3.83, "asymmetry": 0.1, "isotope": "2H", "quadrupole_coupling_size_MHz": 0.265, "highest_NQR_line_MHz": 0.205}, "Al1": {"Vzz_1e21_V_per_m2": -0.46, "asymmetry": 0.84, "Vzz_axis": "at 75° to its shortest bond (to O)", "isotope": "27Al", "quadrupole_coupling_size_MHz": 1.63, "highest_NQR_line_MHz": 0.443}, "Al2": {"Vzz_1e21_V_per_m2": -0.66, "asymmetry": 0.68, "Vzz_axis": "at 54° to its shortest bond (to O)", "isotope": "27Al", "quadrupole_coupling_size_MHz": 2.33, "highest_NQR_line_MHz": 0.648}, "Al3": {"Vzz_1e21_V_per_m2": -0.68, "asymmetry": 0.8, "Vzz_axis": "at 70° to its shortest bond (to O)", "isotope": "27Al", "quadrupole_coupling_size_MHz": 2.41, "highest_NQR_line_MHz": 0.658}, "C1": {"Vzz_1e21_V_per_m2": 3.39, "asymmetry": 0.07}, "C2": {"Vzz_1e21_V_per_m2": 3.45, "asymmetry": 0.68}, "C3": {"Vzz_1e21_V_per_m2": 3.56, "asymmetry": 0.2}, "P1": {"Vzz_1e21_V_per_m2": -2.44, "asymmetry": 0.48}, "P2": {"Vzz_1e21_V_per_m2": -1.14, "asymmetry": 0.87}, "P3": {"Vzz_1e21_V_per_m2": 2.23, "asymmetry": 0.93}, "O1": {"Vzz_1e21_V_per_m2": 10.6, "asymmetry": 0.12, "isotope": "17O", "quadrupole_coupling_size_MHz": 6.58, "highest_NQR_line_MHz": 1.97}, "O2": {"Vzz_1e21_V_per_m2": 11.8, "asymmetry": 0.96, "isotope": "17O", "quadrupole_coupling_size_MHz": 7.3, "highest_NQR_line_MHz": 1.94}, "O3": {"Vzz_1e21_V_per_m2": -13.1, "asymmetry": 0.75, "isotope": "17O", "quadrupole_coupling_size_MHz": 8.09, "highest_NQR_line_MHz": 2.23}, "O4": {"Vzz_1e21_V_per_m2": 10.0, "asymmetry": 0.13, "isotope": "17O", "quadrupole_coupling_size_MHz": 6.21, "highest_NQR_line_MHz": 1.86}, "O5": {"Vzz_1e21_V_per_m2": 10.3, "asymmetry": 0.15, "isotope": "17O", "quadrupole_coupling_size_MHz": 6.39, "highest_NQR_line_MHz": 1.91}, "O6": {"Vzz_1e21_V_per_m2": 9.85, "asymmetry": 0.32, "isotope": "17O", "quadrupole_coupling_size_MHz": 6.1, "highest_NQR_line_MHz": 1.79}, "O7": {"Vzz_1e21_V_per_m2": 10.8, "asymmetry": 0.05, "isotope": "17O", "quadrupole_coupling_size_MHz": 6.68, "highest_NQR_line_MHz": 2.0}, "O8": {"Vzz_1e21_V_per_m2": 10.0, "asymmetry": 0.11, "isotope": "17O", "quadrupole_coupling_size_MHz": 6.22, "highest_NQR_line_MHz": 1.86}, "O9": {"Vzz_1e21_V_per_m2": 10.2, "asymmetry": 0.1, "isotope": "17O", "quadrupole_coupling_size_MHz": 6.29, "highest_NQR_line_MHz": 1.88}, "O10": {"Vzz_1e21_V_per_m2": 10.6, "asymmetry": 0.05, "isotope": "17O", "quadrupole_coupling_size_MHz": 6.55, "highest_NQR_line_MHz": 1.97}, "O11": {"Vzz_1e21_V_per_m2": 9.86, "asymmetry": 0.23, "isotope": "17O", "quadrupole_coupling_size_MHz": 6.11, "highest_NQR_line_MHz": 1.81}, "O12": {"Vzz_1e21_V_per_m2": 9.94, "asymmetry": 0.32, "isotope": "17O", "quadrupole_coupling_size_MHz": 6.15, "highest_NQR_line_MHz": 1.81}, "O13": {"Vzz_1e21_V_per_m2": 10.0, "asymmetry": 0.27, "isotope": "17O", "quadrupole_coupling_size_MHz": 6.21, "highest_NQR_line_MHz": 1.84}, "O14": {"Vzz_1e21_V_per_m2": 9.52, "asymmetry": 0.23, "isotope": "17O", "quadrupole_coupling_size_MHz": 5.89, "highest_NQR_line_MHz": 1.75}}}, "structure": {"cell": {"a": 12.875, "b": 12.449, "c": 8.555, "beta": 95.66}, "sites": [["N", "4a", 0.0021, 0.2458, -0.0043], ["H", "4a", 0.0227, 0.1132, 0.851], ["H", "4a", 0.0242, 0.2403, 0.7571], ["H", "4a", 0.0706, 0.4493, 0.7409], ["H", "4a", 0.1333, 0.2001, 0.8862], ["H", "4a", 0.1448, 0.2787, 0.1116], ["H", "4a", 0.3555, 0.3282, 0.478], ["H", "4a", 0.3632, 0.2042, 0.5807], ["H", "4a", 0.3622, 0.208, 0.371], ["H", "4a", 0.4683, 0.0299, 0.3236], ["Al", "4a", 0.1001, 0.3912, 0.4175], ["Al", "4a", 0.2339, 0.0226, 0.2135], ["Al", "4a", 0.367, 0.3661, 0.9121], ["C", "4a", 0.0486, 0.1966, 0.8654], ["C", "4a", 0.0606, 0.2871, 0.1154], ["C", "4a", 0.3889, 0.2478, 0.4815], ["P", "4a", 0.1149, 0.1398, 0.4662], ["P", "4a", 0.2512, 0.4836, 0.1788], ["P", "4a", 0.3608, 0.1259, 0.9602], ["O", "4a", -0.0017, 0.1223, 0.4768], ["O", "4a", 0.0238, 0.3334, 0.2285], ["O", "4a", 0.044, 0.468, 0.8419], ["O", "4a", 0.1453, 0.2562, 0.4781], ["O", "4a", 0.1422, 0.0906, 0.3101], ["O", "4a", 0.1589, 0.4517, 0.6031], ["O", "4a", 0.1747, 0.0786, 0.6017], ["O", "4a", 0.216, 0.4178, 0.3132], ["O", "4a", 0.2951, 0.1148, 0.1002], ["O", "4a", 0.2936, 0.4082, 0.059], ["O", "4a", 0.3407, 0.4405, 0.741], ["O", "4a", 0.3302, 0.2319, 0.8771], ["O", "4a", 0.3329, 0.0318, 0.8452], ["O", "4a", 0.4755, 0.1207, 0.0164]], "relaxed_in": "r²SCAN+rVV10", "starting_structure": "a calculated one from the Materials Project"}, "ground_state": {"method": "r²SCAN+rVV10", "program": "dft", "energy_above_hull_meV_per_atom": 67, "magnetic_order": "none"}, "notes_on_the_results": {"notes": ["By Löwdin's projections, Al1's p orbital along the axis of Vzz holds 0.40 electrons, and the two across it 0.40 each on average; Al2's p orbital along the axis of Vzz holds 0.37 electrons, and the two across it 0.37 each on average; Al3's p orbital along the axis of Vzz holds 0.37 electrons, and the two across it 0.37 each on average. These counts move charge from anions to cations, so they compare only between sites with like neighbours, and to about 0.03 electron. In our tests an imbalance of under 0.2 electron followed the gradient poorly.", "Where the asymmetry is near 1, Vzz's sign and axis say little."]}, "run_times": {"this_property": ["r²SCAN+rVV10 single point with electric field gradients (66 atoms, 60 k-points): 39 s on 16 vCPUs (AMD EPYC).", "r²SCAN+rVV10 single point (66 atoms, 60 k-points): 58 s on 16 vCPUs (AMD EPYC).", "Together these used 26 vCPU-minutes."]}}